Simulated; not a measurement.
{"material": "amorphous SiO₂/largely crystalline HfO₂ with an oxide layer of 50% Ca and 50% U", "family": "dipole layers between amorphous silica and largely crystalline hafnia", "design": {"dopant": "U", "codopant": "Ca", "share": 50}, "added_cations_1e14_per_cm2": {"Ca": 3.63, "U": 3.63}, "method": "Learned potentials made this structure. NEP89 quenched the two films, and PET-MAD relaxed them, and then, with every mass set to 25 u, melted the middle of the stack at 5000 K, held it at 3200 K for 4.5 ps, cooled it to 1400 K in 9 ps and then to 100 K, and relaxed it. r²SCAN at 500 eV (PAW, Γ point, dipole correction) then relaxed it for up to 12 steps, towards 0.12 eV/Å. Atoms tagged 0 stayed where the potentials put them, and those tagged 2 moved as one body. The undoped stacks' and crystalline oxides' values were calculated beforehand in the DFT code, with the same PAW files. A threshold shift is the vacuum step of a blank, which is the same stack with a layer of HfO₂, less this stack's.", "check_against_measurements": "This method missed its check: for six elements, differences between mean shifts were 0.32 V off, where 0.25 was allowed and predicting no change gives 0.44. That supports a large change's direction, and not its size. The other quantities are unchecked. No measured shift was compared for Ca. No measured shift was compared for U.", "limits": "There is no silicon channel, gate metal or fixed charge, and the layer was put at the interface by hand. The potentials have no explicit long-range electrostatics. PET-MAD's energies favour large dipoles more than r²SCAN's do, so it probably exaggerates differences between layers. The slab's free faces can set its gap. The melt's height is fixed by an assumed volume for each oxide, which the added thickness mostly repeats.", "note": "This is one small glass. Its step scatters from glass to glass by 0.6 to 1.2 V, depending on the layer, so only the mean of many is a prediction. A state's shares are as the DFT code divides it among the atoms, and another division would give other shares.", "zero_of_the_shifts": "The blank only adds HfO₂ to HfO₂, which should shift nothing, yet its vacuum step lies 0.26 ± 0.05 V from that of the stack with no layer, for an unknown cause. So the zero of these shifts is unsure by about that much, and those from the blank were mostly more negative than the measured ones.", "threshold_shift_of_all_cells_V": {"mean": -0.321, "standard_error": 0.074, "cells": 124, "mean_from_the_stack_with_no_layer": -0.041}, "r2SCAN": {"vacuum_step_hafnia_less_silica_eV": -1.059, "slab_gap_eV": 1.192, "highest_filled_state_shares": {"Si": 0.0, "O": 0.95, "Hf": 0.04, "U": 0.0, "Ca": 0.0}, "lowest_empty_state_shares": {"Si": 0.0, "O": 0.09, "Hf": 0.0, "U": 0.91, "Ca": 0.0}, "threshold_shift_V": -0.189, "largest_force_left_eV_per_angstrom": 0.076, "dopants": {"Ca": {"effective_coordination_number": 4.88, "oxygen_bond_angstrom": 2.353, "share_of_its_oxygens_on_Si": 0.45, "share_of_its_oxygens_on_Hf": 0.45}, "U": {"effective_coordination_number": 4.97, "oxygen_bond_angstrom": 2.05, "share_of_its_oxygens_on_Si": 0.45, "share_of_its_oxygens_on_Hf": 0.3}}, "Si_O_Si_bridges": 41, "oxygens_on_one_Si": 14, "O_O_bonds": 0}, "structure_from_the_learned_potentials": {"cell_angstrom": [10.5, 10.5, 29.0], "elements": "Si O O O O O O Si O Si O O Si O Si Si O O O O O O O Si O Si Si Si O Si O O Si O Si O O O Si Si O O O O O O Si Si O O O O O O Si Si O O O O O Si Si O O O O Si O Si O Si Hf O O Hf O O Hf Hf Hf O O Hf O O Hf O O O O O O Hf Hf O O Hf O O O O O O O O Hf O O Hf O O Hf Hf O O Hf O O O O O O Hf O Hf O O O Hf O O O Hf Hf Hf Hf O O O O O Hf Hf U O O O O O Ca Ca Ca U O O O U O O Ca O O U O O O O", "tags": "111010101010111010011001010101100011111010010110000111001101001101000001211112221112221121212212111211121112221221221211222121111212212121212222111111111111111111111111", "positions_angstrom": [[8.246, 3.059, 11.29], [10.15, 8.83, 14.263], [3.999, 0.57, 16.405], [4.388, 4.452, 5.969], [5.18, 5.132, 13.195], [7.135, 4.186, 5.902], [6.415, 6.566, 15.438], [8.097, 5.47, 6.278], [5.458, 7.834, 12.876], [2.338, 1.19, 5.714], [6.313, 1.12, 9.71], [5.652, 2.505, 7.347], [5.343, 7.807, 9.572], [4.997, 6.542, 10.572], [3.765, 10.353, 14.919], [0.326, 8.301, 8.339], [7.775, 6.216, 10.103], [5.387, 7.601, 7.947], [7.51, 8.94, 6.88], [2.627, 7.728, 11.656], [7.943, 1.451, 15.597], [2.685, 3.723, 7.682], [7.8, 0.941, 7.471], [0.614, 2.992, 10.848], [9.202, 10.196, 5.325], [6.025, 1.115, 11.309], [0.176, 9.542, 5.656], [7.948, 3.023, 15.869], [9.549, 5.746, 5.577], [3.086, 1.325, 10.995], [1.18, 4.291, 15.502], [5.148, 8.707, 5.685], [6.307, 1.23, 8.118], [0.181, 9.492, 7.271], [2.687, 8.862, 10.467], [8.411, 4.257, 12.36], [9.427, 8.192, 9.18], [4.148, 8.872, 9.789], [7.413, 5.004, 9.018], [5.132, 10.328, 5.942], [2.792, 4.128, 13.277], [1.743, 5.409, 5.742], [5.978, 4.854, 8.183], [9.128, 3.917, 15.185], [0.517, 6.892, 7.549], [3.343, 1.723, 9.435], [6.116, 9.229, 13.342], [0.481, 6.482, 5.975], [0.49, 7.967, 5.189], [2.345, 2.781, 5.256], [3.814, 0.568, 5.396], [6.804, 8.5, 9.929], [1.528, 8.571, 9.379], [0.272, 2.929, 13.497], [2.765, 4.144, 6.111], [6.256, 7.944, 6.617], [7.636, 3.672, 9.891], [5.341, 9.916, 14.598], [8.501, 5.274, 7.853], [4.536, 1.66, 11.607], [6.557, 0.323, 5.279], [7.849, 10.387, 6.21], [8.98, 8.18, 13.41], [2.549, 10.311, 11.144], [1.267, 0.123, 5.084], [0.953, 2.754, 9.271], [5.297, 0.058, 7.567], [2.272, 2.344, 8.427], [1.971, 1.234, 7.297], [5.749, 4.013, 6.793], [7.004, 6.656, 5.998], [8.255, 7.824, 10.203], [9.917, 2.371, 23.481], [9.814, 6.159, 16.319], [8.782, 0.607, 18.215], [3.132, 5.856, 19.226], [1.426, 0.665, 20.217], [3.519, 4.12, 23.907], [2.077, 7.618, 22.385], [4.668, 5.868, 23.473], [6.362, 5.847, 19.716], [7.654, 0.616, 20.36], [3.899, 3.732, 15.877], [9.916, 5.87, 23.489], [5.917, 5.869, 21.888], [5.959, 0.618, 23.855], [1.143, 2.646, 19.74], [2.091, 4.279, 20.327], [8.768, 7.621, 23.916], [8.613, 5.997, 18.799], [8.771, 0.627, 23.915], [4.549, 0.633, 20.493], [8.769, 4.119, 23.911], [4.666, 9.365, 23.479], [1.198, 9.284, 19.551], [0.667, 9.363, 21.904], [9.897, 8.241, 19.602], [2.369, 0.829, 17.551], [0.876, 2.498, 17.763], [0.71, 4.122, 23.854], [4.574, 7.176, 19.787], [0.947, 5.575, 18.397], [7.166, 4.011, 20.277], [3.195, 9.367, 22.091], [9.847, 3.53, 19.683], [3.482, 6.51, 14.506], [4.913, 2.463, 19.865], [8.446, 2.371, 22.092], [0.711, 0.62, 23.854], [7.332, 7.62, 22.382], [0.521, 4.504, 11.379], [3.519, 7.618, 23.906], [9.918, 9.369, 23.491], [10.291, 6.221, 19.847], [8.446, 9.372, 22.104], [3.191, 5.868, 22.09], [8.106, 9.422, 19.181], [0.674, 2.369, 21.898], [6.25, 2.136, 18.486], [1.826, 7.386, 20.18], [0.665, 5.873, 21.902], [3.198, 2.367, 22.097], [5.96, 4.125, 23.854], [8.174, 2.329, 19.239], [3.52, 0.616, 23.91], [8.025, 6.712, 16.918], [3.109, 9.577, 18.812], [1.544, 1.403, 15.639], [8.764, 8.123, 11.719], [7.334, 0.621, 22.387], [0.856, 9.936, 17.678], [8.444, 5.871, 22.101], [5.959, 7.615, 23.85], [10.408, 4.303, 17.042], [7.33, 4.121, 22.382], [4.808, 9.278, 19.909], [4.666, 2.368, 23.486], [6.163, 9.56, 18.557], [5.92, 2.375, 21.903], [3.17, 2.193, 18.827], [0.71, 7.62, 23.863], [5.92, 9.364, 21.897], [2.081, 4.118, 22.381], [2.083, 0.617, 22.383], [5.025, 5.267, 15.89], [3.585, 6.021, 17.308], [3.442, 1.088, 13.893], [6.159, 10.198, 12.047], [7.199, 7.698, 20.281], [6.318, 5.769, 17.736], [9.65, 10.424, 16.099], [7.039, 6.038, 12.42], [1.374, 7.551, 15.313], [2.288, 2.757, 14.452], [9.638, 2.291, 11.012], [1.87, 2.206, 11.601], [8.808, 6.569, 13.679], [10.243, 4.82, 13.479], [4.629, 4.558, 19.665], [2.717, 9.198, 14.988], [6.259, 0.497, 16.79], [8.266, 8.617, 17.239], [0.95, 6.265, 13.458], [3.837, 6.356, 12.588], [7.614, 8.959, 13.891], [8.533, 3.332, 17.41], [7.138, 2.087, 11.935], [6.532, 3.756, 15.635]]}, "structure_after_r2SCAN": {"cell_angstrom": [10.5, 10.5, 29.0], "elements": "Si O O O O O O Si O Si O O Si O Si Si O O O O O O O Si O Si Si Si O Si O O Si O Si O O O Si Si O O O O O O Si Si O O O O O O Si Si O O O O O Si Si O O O O Si O Si O Si Hf O O Hf O O Hf Hf Hf O O Hf O O Hf O O O O O O Hf Hf O O Hf O O O O O O O O Hf O O Hf O O Hf Hf O O Hf O O O O O O Hf O Hf O O O Hf O O O Hf Hf Hf Hf O O O O O Hf Hf U O O O O O Ca Ca Ca U O O O U O O Ca O O U O O O O", "tags": "111010101010111010011001010101100011111010010110000111001101001101000001211112221112221121212212111211121112221221221211222121111212212121212222111111111111111111111111", "positions_angstrom": [[8.248, 3.12, 11.273], [10.099, 9.024, 14.14], [3.914, 0.812, 16.285], [4.388, 4.452, 5.969], [5.07, 5.185, 13.072], [7.135, 4.186, 5.902], [6.411, 6.631, 15.17], [8.097, 5.47, 6.278], [5.344, 7.903, 12.781], [2.338, 1.19, 5.714], [6.317, 1.146, 9.71], [5.652, 2.505, 7.347], [5.306, 7.86, 9.547], [4.892, 6.589, 10.518], [3.681, 10.467, 14.872], [0.326, 8.301, 8.339], [7.723, 6.252, 10.098], [5.387, 7.601, 7.947], [7.51, 8.94, 6.88], [2.597, 7.852, 11.621], [7.901, 1.679, 15.367], [2.685, 3.723, 7.682], [7.8, 0.941, 7.471], [0.604, 3.017, 10.808], [9.202, 10.196, 5.325], [6.026, 1.193, 11.303], [0.176, 9.542, 5.656], [7.863, 3.244, 15.654], [9.549, 5.746, 5.577], [3.106, 1.407, 10.998], [1.073, 4.542, 15.299], [5.148, 8.707, 5.685], [6.307, 1.23, 8.118], [0.181, 9.492, 7.271], [2.681, 8.963, 10.423], [8.42, 4.374, 12.274], [9.402, 8.176, 9.132], [4.129, 8.949, 9.734], [7.405, 5.028, 9.015], [5.132, 10.328, 5.942], [2.7, 4.232, 13.145], [1.743, 5.409, 5.742], [5.978, 4.854, 8.183], [9.022, 4.171, 14.984], [0.517, 6.892, 7.549], [3.365, 1.771, 9.433], [6.025, 9.274, 13.294], [0.481, 6.482, 5.975], [0.49, 7.967, 5.189], [2.345, 2.781, 5.256], [3.814, 0.568, 5.396], [6.764, 8.535, 9.917], [1.513, 8.63, 9.368], [0.244, 3.02, 13.413], [2.765, 4.144, 6.111], [6.256, 7.944, 6.617], [7.64, 3.683, 9.86], [5.241, 9.969, 14.545], [8.501, 5.274, 7.853], [4.552, 1.78, 11.594], [6.557, 0.323, 5.279], [7.849, 10.387, 6.21], [8.959, 8.318, 13.3], [2.555, 10.397, 11.121], [1.267, 0.123, 5.084], [0.933, 2.716, 9.247], [5.297, 0.058, 7.567], [2.272, 2.344, 8.427], [1.971, 1.234, 7.297], [5.749, 4.013, 6.793], [7.004, 6.656, 5.998], [8.219, 7.858, 10.159], [9.735, 2.686, 23.276], [9.676, 6.416, 16.195], [8.6, 0.904, 18.0], [2.958, 6.13, 19.041], [1.273, 0.966, 20.004], [3.337, 4.434, 23.703], [1.894, 7.933, 22.181], [4.485, 6.183, 23.269], [6.194, 6.158, 19.526], [7.501, 0.926, 20.157], [3.782, 3.875, 15.704], [9.733, 6.185, 23.285], [5.735, 6.184, 21.684], [5.777, 0.932, 23.65], [0.998, 2.94, 19.536], [1.909, 4.594, 20.123], [8.585, 7.936, 23.712], [8.389, 6.31, 18.65], [8.588, 0.942, 23.711], [4.4, 0.928, 20.274], [8.586, 4.434, 23.706], [4.484, 9.68, 23.275], [1.014, 9.558, 19.399], [0.484, 9.678, 21.7], [9.719, 8.516, 19.421], [2.277, 1.032, 17.451], [0.727, 2.762, 17.566], [0.528, 4.436, 23.649], [4.394, 7.465, 19.534], [0.785, 5.871, 18.185], [6.996, 4.313, 20.073], [3.012, 9.682, 21.887], [9.708, 3.878, 19.436], [3.458, 6.693, 14.356], [4.764, 2.764, 19.681], [8.264, 2.686, 21.887], [0.528, 0.935, 23.65], [7.15, 7.935, 22.178], [0.525, 4.561, 11.255], [3.336, 7.933, 23.702], [9.735, 9.684, 23.287], [10.12, 6.477, 19.65], [8.263, 9.687, 21.9], [3.009, 6.183, 21.886], [7.95, 9.722, 18.976], [0.491, 2.684, 21.694], [6.098, 2.455, 18.29], [1.651, 7.656, 19.978], [0.483, 6.188, 21.698], [3.015, 2.682, 21.893], [5.778, 4.44, 23.65], [8.008, 2.634, 19.041], [3.337, 0.931, 23.706], [7.893, 6.982, 16.733], [2.948, 9.851, 18.655], [1.433, 1.57, 15.506], [8.75, 8.264, 11.636], [7.151, 0.936, 22.183], [0.681, 10.22, 17.554], [8.262, 6.186, 21.897], [5.776, 7.93, 23.646], [10.288, 4.528, 16.861], [7.148, 4.436, 22.178], [4.69, 9.565, 19.722], [4.483, 2.683, 23.282], [6.013, 9.886, 18.352], [5.737, 2.69, 21.699], [3.011, 2.502, 18.647], [0.527, 7.935, 23.659], [5.738, 9.679, 21.693], [1.899, 4.433, 22.177], [1.9, 0.932, 22.179], [4.922, 5.432, 15.771], [3.443, 6.166, 17.095], [3.342, 1.136, 13.774], [6.107, 10.267, 12.025], [6.974, 8.041, 20.077], [6.127, 6.057, 17.52], [9.572, 10.652, 15.933], [7.014, 6.124, 12.557], [1.282, 7.664, 15.195], [2.226, 2.861, 14.324], [9.632, 2.333, 11.01], [1.878, 2.287, 11.584], [8.909, 6.696, 13.558], [10.306, 4.965, 13.328], [4.461, 4.856, 19.48], [2.621, 9.342, 15.088], [6.183, 0.809, 16.606], [8.116, 8.888, 17.046], [1.023, 6.418, 13.24], [3.75, 6.412, 12.449], [7.527, 8.954, 13.815], [8.395, 3.594, 17.2], [7.149, 2.15, 11.935], [6.392, 3.886, 15.464]]}, "run_times": ["melt and quench of 2 cells with the learned potential PET-MAD, 64 runs (168 atoms): 3,967 to 7,503 s each on 4 vCPUs (AMD EPYC).", "r²SCAN relaxation, 128 runs (168 atoms): 435 to 2,648 s each on 16 vCPUs (AMD EPYC, Intel Xeon).", "HSE06 single point, 4 runs (168 atoms): 721 to 2,052 s each on 16 vCPUs (AMD EPYC, Intel Xeon)."]}